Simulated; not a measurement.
{"material": "amorphous Ta₄₂Hf₃₇Si₂₁ oxide", "family": "amorphous high-κ oxides", "design": {"base": "Ta", "second": "Hf", "second_percent": 37, "third": "Si", "third_percent": 21, "fourth": null, "fourth_percent": 0, "nitrogen": 0}, "nominal_atomic_percent": {"Hf": 11.53, "O": 68.85, "Si": 6.54, "Ta": 13.08}, "method": "One cell of this glass, which learned potentials quenched from the melt and DFT then relaxed. One cell's values scatter about the glass's. Springs kept the hot anions from pairing. So fast a quench leaves more disorder than a real glass has, and the composition may really crystallise or unmix. VASP then calculated the cells in r²SCAN+rVV10 at one k-point, without spin. A cell counts as relaxed if no force is over 0.15 eV/Å. A learned potential proposes how the ions follow a strain or a field, and directions in which it slides are pinned. That can leave one cell's modulus a fifth too high. The moduli are Voigt's averages, an upper bound. Neighbours are counted within 1.32 times the cation's usual distance to its three nearest anions, and their means are over the cations. The mean bond length averages each kind of bond's median. The formation energy is from the elements' crystals and molecules, whose runs had their own cutoff and k-meshes, with no correction. The electrons' responses are plain r²SCAN's. The spectrum is of independent electrons on a finer mesh, with the empty bands raised by HSE06's shift. Tauc's line is fitted where α is 30,000 to 200,000 per cm, and no gap is given where it ends well below the cells' lowest transitions. The index is at 633 nm, from ε∞ in a finite field, with that spectrum's dispersion.", "check_against_measurements": {"summary": "Against measurements on dense films and bulk glasses of oxides and oxynitrides, this method's mean error, and its root-mean-square error in a change, were: density 1% low and 5% (45 cases); Young's modulus 18% low and 21% (29 cases); index 1% high and 3% (34 cases); dielectric constant κ 3% low and 37% (76 cases); Tauc gap 13% low and 23% (31 cases, and 1 with no value). Over amorphous materials of all sorts, they were 1% high and 2% for 50 bond lengths, and 1% high and 13% for 53 coordination numbers. No formation energy or thermal conductivity was compared.", "properties": {"density": {"bar": "met", "least_change_taken_as_resolved": "12%"}, "Young's modulus": {"bar": "missed, with an error in a change of 21% (23% among films), against a bar of 11% and 64% for predicting no change", "least_change_taken_as_resolved": "26%"}, "refractive index": {"bar": "missed, with an error in a change of 4.1% among films, against a bar of 3.5% and 19% for predicting no change", "least_change_taken_as_resolved": "7%"}, "dielectric constant κ": {"bar": "missed, with an error in a change of 37% (45% among films), against a bar of 15% and 90% for predicting no change", "least_change_taken_as_resolved": "57%"}, "Tauc gap": {"bar": "missed, with an error in a change of 23%, against a bar of 9% and 39% for predicting no change", "least_change_taken_as_resolved": "26%"}, "mean bond length": {"bar": "missed, with an error in a change of 2.7% among films, against a bar of 2% and 22% for predicting no change", "least_change_taken_as_resolved": "4%"}, "mean coordination number": {"bar": "missed, with an error in a change of 13% (15% among films), against a bar of 10% and 69% for predicting no change", "least_change_taken_as_resolved": "17%"}}}, "atoms_in_the_cell": {"Hf": 11, "O": 66, "Si": 7, "Ta": 12}, "density_g_per_cm3": 6.735, "youngs_modulus_gpa": 95.724, "mean_coordination": 5.333, "mean_bond_length_angstrom": 1.959, "formation_energy_ev_per_atom": -3.221, "static_dielectric_constant": 11.674, "refractive_index": 1.919, "tauc_gap_ev": 4.889, "bulk_modulus_gpa": 76.499, "shear_modulus_gpa": 37.061, "electronic_dielectric_constant": 3.568, "hse06_gap_between_levels_at_gamma_ev": 4.831, "failures": [], "structure_from_the_learned_potential": {"cubic_cell_side_angstrom": 11.022, "positions_angstrom": {"Hf": [[10.575, 3.687, 4.619], [9.73, 8.669, 2.63], [0.681, 8.616, 0.003], [3.025, 2.897, 9.508], [4.547, 6.814, 4.422], [6.161, 1.361, 3.525], [7.748, 8.969, 0.071], [0.429, 6.735, 7.16], [8.866, 5.126, 7.113], [4.101, 10.751, 7.683], [8.923, 2.956, 1.658]], "O": [[7.514, 1.647, 7.763], [7.424, 4.446, 1.567], [1.022, 2.373, 5.177], [7.006, 10.477, 4.315], [1.9, 4.914, 9.96], [7.437, 8.61, 6.184], [4.324, 5.887, 0.718], [5.27, 2.678, 2.087], [8.346, 2.524, 10.762], [7.338, 5.998, 8.457], [9.509, 8.117, 4.506], [10.393, 0.881, 0.739], [3.325, 1.191, 6.489], [0.663, 4.911, 3.593], [5.078, 10.818, 2.862], [3.871, 1.087, 9.25], [1.876, 2.068, 0.202], [2.894, 7.829, 4.822], [8.876, 4.202, 3.528], [9.703, 8.704, 0.349], [5.649, 5.308, 2.918], [0.245, 6.638, 0.447], [2.27, 6.483, 2.237], [1.322, 2.168, 8.748], [6.246, 1.109, 10.397], [0.734, 8.328, 6.118], [2.569, 3.828, 2.244], [10.395, 5.212, 8.537], [5.171, 6.082, 6.231], [8.825, 6.757, 2.287], [4.231, 3.948, 8.221], [2.31, 6.093, 7.516], [9.919, 1.073, 9.156], [4.534, 6.589, 8.957], [6.932, 4.059, 7.136], [4.403, 7.962, 2.374], [6.952, 7.24, 10.747], [9.383, 7.202, 7.064], [2.942, 9.347, 7.029], [2.742, 7.814, 0.043], [5.848, 9.585, 0.761], [0.565, 9.47, 1.863], [1.832, 1.049, 2.787], [8.885, 5.528, 10.568], [6.667, 2.191, 5.248], [1.907, 10.392, 4.868], [5.17, 8.916, 4.781], [3.868, 1.876, 3.816], [9.027, 3.21, 6.195], [1.098, 10.373, 10.053], [7.714, 1.595, 2.404], [8.057, 6.05, 5.299], [5.811, 10.593, 6.759], [10.665, 5.197, 6.027], [10.612, 3.732, 0.558], [6.628, 7.403, 3.619], [6.258, 4.706, 10.333], [4.1, 3.263, 0.177], [1.023, 7.585, 9.09], [7.844, 9.284, 2.113], [3.294, 5.257, 4.285], [9.893, 10.536, 3.439], [10.384, 2.206, 3.034], [7.94, 10.319, 9.71], [3.644, 0.435, 0.901], [4.63, 9.676, 9.327]], "Si": [[7.5, 2.653, 6.501], [8.585, 7.605, 5.686], [3.461, 7.102, 1.35], [6.378, 9.675, 5.589], [7.399, 5.856, 10.099], [2.15, 8.96, 5.663], [2.176, 5.131, 3.154]], "Ta": [[5.478, 4.394, 1.126], [7.644, 5.72, 3.193], [5.978, 9.212, 2.825], [4.901, 10.913, 10.681], [2.653, 6.506, 9.284], [10.758, 5.182, 10.49], [0.035, 0.498, 2.434], [5.45, 5.303, 7.859], [3.28, 2.147, 1.797], [0.54, 1.113, 10.095], [2.431, 1.21, 4.885], [8.034, 1.189, 9.52]]}}, "structure_relaxed_by_dft": {"cubic_cell_side_angstrom": 10.993, "positions_angstrom": {"Hf": [[10.538, 3.658, 4.614], [9.727, 8.629, 2.625], [0.676, 8.603, 10.968], [3.005, 2.895, 9.469], [4.529, 6.791, 4.402], [6.127, 1.349, 3.509], [7.727, 8.945, 0.078], [0.451, 6.701, 7.152], [8.861, 5.097, 7.105], [4.087, 10.7, 7.664], [8.9, 2.939, 1.658]], "O": [[7.452, 1.646, 7.74], [7.392, 4.438, 1.564], [1.027, 2.382, 5.178], [6.997, 10.442, 4.308], [1.911, 4.894, 9.945], [7.427, 8.577, 6.186], [4.269, 5.869, 0.657], [5.26, 2.674, 2.077], [8.307, 2.553, 10.723], [7.339, 5.996, 8.439], [9.501, 8.09, 4.499], [10.335, 0.891, 0.733], [3.321, 1.178, 6.485], [0.627, 4.905, 3.567], [5.048, 10.778, 2.871], [3.847, 1.071, 9.234], [1.865, 2.062, 0.196], [2.869, 7.817, 4.747], [8.842, 4.174, 3.515], [9.682, 8.678, 0.35], [5.603, 5.322, 2.892], [0.256, 6.625, 0.47], [2.269, 6.481, 2.25], [1.301, 2.196, 8.704], [6.213, 1.112, 10.395], [0.73, 8.295, 6.099], [2.572, 3.841, 2.241], [10.392, 5.196, 8.525], [5.171, 6.084, 6.205], [8.812, 6.731, 2.284], [4.227, 3.949, 8.21], [2.337, 6.083, 7.513], [9.87, 1.126, 9.099], [4.565, 6.615, 8.93], [6.923, 4.064, 7.109], [4.414, 7.932, 2.355], [6.931, 7.204, 10.754], [9.378, 7.167, 7.056], [2.953, 9.293, 6.985], [2.727, 7.827, 0.053], [5.837, 9.568, 0.768], [0.579, 9.466, 1.849], [1.821, 1.078, 2.797], [8.877, 5.494, 10.55], [6.625, 2.197, 5.222], [1.891, 10.372, 4.844], [5.158, 8.876, 4.785], [3.877, 1.879, 3.806], [9.002, 3.183, 6.168], [1.076, 10.361, 9.991], [7.681, 1.578, 2.37], [8.054, 6.02, 5.286], [5.807, 10.565, 6.754], [10.654, 5.163, 6.021], [10.601, 3.687, 0.543], [6.623, 7.387, 3.624], [6.24, 4.686, 10.287], [4.084, 3.245, 0.168], [1.027, 7.559, 9.076], [7.834, 9.241, 2.111], [3.26, 5.236, 4.314], [9.845, 10.502, 3.418], [10.352, 2.194, 3.034], [7.934, 10.3, 9.694], [3.62, 0.424, 0.922], [4.595, 9.616, 9.308]], "Si": [[7.466, 2.649, 6.476], [8.578, 7.578, 5.681], [3.449, 7.088, 1.343], [6.369, 9.638, 5.586], [7.394, 5.835, 10.081], [2.137, 8.932, 5.624], [2.152, 5.128, 3.165]], "Ta": [[5.451, 4.386, 1.108], [7.622, 5.698, 3.186], [5.975, 9.178, 2.818], [4.861, 10.877, 10.65], [2.692, 6.498, 9.288], [10.762, 5.161, 10.47], [0.036, 0.48, 2.418], [5.453, 5.303, 7.837], [3.265, 2.152, 1.792], [0.51, 1.135, 10.052], [2.431, 1.215, 4.875], [7.987, 1.205, 9.497]]}}, "run_times": ["melt and quench on the learned potential PET-MAD-S 1.6 (with VASP's single points, to correct its pressure), 6 runs (96 to 103 atoms): 7,653 to 12,889 s each on 4 vCPUs (AMD EPYC).", "r²SCAN+rVV10 relaxation in VASP, 6 runs (96 to 103 atoms): 261 to 675 s each on 16 vCPUs (AMD EPYC, Intel Xeon).", "r²SCAN response to a field in VASP, 4 runs (96 to 103 atoms): 1,162 to 1,988 s each on 16 vCPUs (AMD EPYC, Intel Xeon).", "r²SCAN+rVV10 force constants in VASP, 4 runs (96 to 103 atoms): 448 to 1,617 s each on 16 vCPUs (AMD EPYC, Intel Xeon).", "r²SCAN+rVV10 elastic constants in VASP, 6 runs (96 to 103 atoms): 800 to 1,306 s each on 16 vCPUs (AMD EPYC, Intel Xeon).", "HSE06 levels in VASP, 4 runs (96 to 103 atoms): 211 to 285 s each on 16 vCPUs (AMD EPYC, Intel Xeon).", "r²SCAN optical spectrum in VASP, 4 runs (96 to 103 atoms): 433 to 867 s each on 16 vCPUs (AMD EPYC, Intel Xeon).", "r²SCAN response to a field in VASP (again, by damped steps, as the Born charges had missed their sum rule) (96 atoms): 1,661 s on 16 vCPUs (Intel Xeon)."]}